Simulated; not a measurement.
{"material": "amorphous Bi₄₆W₄₀Te₁₄ oxide", "nominal_atomic_percent": {"Bi": 14.51, "O": 68.45, "Te": 4.42, "W": 12.62}, "how_its_cells_were_made": "The learned potential PET-MAD-S 1.6 cooled 6 melts of about 99 atoms (starting temperature 3900 to 4300 K) at 86 to 94 K/ps, with its pressure corrected to DFT's, to 45% of their starting temperature, and then to 300 K in a few ps. VASP, in r²SCAN+rVV10 without spin, then relaxed each glass's atoms and volume at 0 K. Springs kept the hot anions from pairing. So fast a quench leaves more disorder than a real glass has, and the composition may really crystallise or unmix.", "cell": "Number 3 of 6. One cell's values scatter about the glass's.", "atoms_in_the_cell": {"Bi": 16, "O": 71, "Te": 4, "W": 13}, "structure": {"method": "A learned potential's quench, last relaxed in r²SCAN+rVV10 by our DFT code.", "cubic_cell_side_angstrom": 12.038, "positions_angstrom": {"Bi": [[2.92, 3.8, 10.02], [8.16, 1.08, 8.12], [4.31, 0.57, 9.01], [6.48, 5.07, 6.91], [4.66, 6.34, 3.33], [0.23, 0.86, 3.6], [9.65, 8.78, 4.16], [10.71, 1.78, 10.84], [6.19, 9.91, 2.45], [1.32, 6.6, 8.33], [2.83, 3.81, 6.35], [9.67, 6.69, 10.45], [4.04, 9.34, 10.33], [2.7, 9.24, 1.63], [5.6, 1.93, 6.06], [2.39, 10.1, 7.11]], "O": [[0.5, 2.92, 3.76], [6.09, 0.59, 7.81], [6.88, 6.69, 3.08], [7.25, 3.28, 11.9], [10.08, 1.33, 3.7], [3.66, 12.02, 5.94], [9.38, 4.23, 2.65], [4.92, 11.43, 3.36], [9.24, 8.5, 9.29], [5.41, 6.87, 5.42], [3.05, 5.11, 7.96], [6.89, 3.06, 7.31], [7.9, 11.52, 3.28], [8.83, 5.2, 7.25], [11.33, 9.85, 7.89], [2.69, 11.3, 10.83], [2.32, 8.61, 8.81], [1.77, 5.63, 10.18], [11.94, 7.65, 10.02], [1.15, 1.79, 1.45], [8.01, 0.98, 5.76], [9.78, 4.53, 11.92], [7.61, 6.39, 11.19], [9.4, 6.51, 3.97], [11.04, 0.99, 8.76], [8.45, 8.95, 1.84], [2.37, 11.44, 1.48], [9.26, 10.73, 11.92], [10.0, 7.69, 0.21], [11.72, 8.06, 4.3], [2.23, 4.35, 0.17], [7.18, 4.44, 1.91], [3.06, 1.78, 11.54], [2.14, 10.52, 4.09], [11.38, 5.24, 8.57], [0.12, 4.39, 1.58], [10.72, 2.88, 6.85], [4.49, 9.59, 0.65], [4.71, 3.16, 1.43], [7.17, 9.31, 11.1], [0.53, 5.6, 5.69], [8.2, 0.43, 10.31], [5.2, 5.89, 0.97], [9.43, 1.99, 0.97], [7.46, 4.66, 4.93], [11.78, 9.59, 0.08], [4.5, 8.37, 3.04], [0.34, 0.45, 11.36], [4.9, 4.15, 5.7], [0.18, 3.38, 10.81], [8.63, 10.93, 7.81], [6.48, 8.52, 7.44], [9.97, 10.91, 5.16], [3.94, 2.31, 7.4], [1.57, 0.17, 8.17], [5.7, 11.41, 10.37], [2.17, 6.52, 3.48], [9.41, 8.4, 6.38], [1.2, 2.84, 7.89], [4.91, 4.18, 10.83], [6.83, 11.67, 0.79], [3.98, 10.69, 8.34], [2.15, 8.67, 11.5], [0.25, 0.83, 5.84], [1.99, 7.87, 6.04], [4.2, 9.45, 5.93], [9.43, 3.28, 9.32], [10.77, 9.94, 2.42], [6.89, 9.33, 4.69], [2.65, 1.29, 3.74], [5.13, 7.39, 10.63]], "Te": [[6.4, 7.6, 11.95], [0.64, 9.32, 10.47], [0.51, 5.01, 11.75], [1.62, 3.43, 2.28]], "W": [[9.64, 9.45, 7.81], [0.35, 1.31, 7.58], [8.77, 3.6, 0.98], [8.1, 5.42, 3.48], [7.28, 11.18, 11.22], [1.06, 7.02, 4.81], [5.66, 4.18, 0.45], [3.37, 11.77, 4.22], [5.75, 8.6, 5.88], [9.95, 9.43, 0.9], [2.03, 0.43, 12.02], [10.11, 4.16, 7.92], [8.97, 0.18, 4.47]]}}, "density": {"method": "The volume that VASP's r²SCAN+rVV10 gave after the learned potential's quench.", "known_error": "It was 4% from the measured density (root mean square) in 45 oxide glasses and dense films.", "g_per_cm3": 7.03}, "thermal_conductivity": {"method": "Calculated by the harmonic theory of Allen and Feldman, in r²SCAN+rVV10 without spin, by our plane-wave PAW DFT code. That relaxed the cell's atoms again at its volume, to 0.003 eV/Å, and found its force constants by perturbation theory, at 500 eV and Γ. They were interpolated to 4×4×4 wavevectors, with the long-ranged forces of the Born charges. A mode's diffusivity sums its couplings to the others by the heat flux, and we gave that sum's delta function a Gaussian's standard deviation of 0.87 meV, which is four spacings of the lower half of the modes. The modes have Bose–Einstein statistics, and the structure is frozen at every temperature. Anharmonicity, the long free paths of sound waves, any electrons' heat and a film's interfaces are left out.", "known_error": "It usually reads low, and it failed its check on films. For about 55 bulk oxide glasses at room temperature, it gave a median 0.8 of the measured value, and 0.65 to 1.1 for eight in ten. About a quarter of those were measured as diffusivities, which we multiplied by our own heat capacities. For 19 oxide and nitride films the median was 0.8 too, but that range was 0.5 to 1.6, and it predicted the changes between one laboratory's films no better than assuming none. In–Zn and In–Ga–Zn oxides read 0.45 to 0.75, and no oxide of Hf or Zr could be checked. Other temperatures are nearly unchecked, and the cold values can be much lower still, as Si₃N₄'s was at 100 K.", "cautions": ["Some of these results are doubtful; see the notes after them."], "at_300_k_w_per_m_k": 0.412, "along_x_y_and_z_at_300_k_w_per_m_k": [0.453, 0.363, 0.419], "by_temperature_w_per_m_k": {"100 K": 0.263, "150 K": 0.322, "200 K": 0.361, "250 K": 0.39, "300 K": 0.412, "400 K": 0.441, "500 K": 0.459, "600 K": 0.47}, "notes_on_the_results": {"cautions": ["In this cell, some interpolated modes away from Γ are imaginary, and are left out."]}}, "dielectric_response": {"method": "Perturbation theory in r²SCAN+rVV10 by our DFT code, on a shifted 2×2×2 mesh, with the ions' part from the harmonic modes at Γ. One soft mode can dominate that part in a cell.", "known_error": "These weren't themselves checked against measurements. In 356 oxide cells both constants were a median 2% above those of a method in VASP, whose static constant erred by about 25% against measured oxides. That one was 1.6 to 1.8 times too high for five of nine films with much La or Zr, and only 0.4 to 0.6 of the four highest measured constants, those of Nb₂O₅, SrTa₂O₆, LaLuO₃ and a bismuth borate.", "electronic_dielectric_constant": 4.19, "static_dielectric_constant": 21.7, "mean_born_charges_e": {"Bi": 4.48, "O": -2.11, "Te": 3.94, "W": 4.8}}, "run_times": ["r²SCAN+rVV10 relaxation, perturbation theory with a field and Allen–Feldman sums in our DFT code (104 atoms): 847 s on 16 vCPUs (AMD EPYC)."]}